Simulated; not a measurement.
{"material": "NiAl(110) on C(001) (diamond structure)", "family": "metal films on covalent crystals", "design": {"metal": "NiAl(110)", "substrate": "diamond(001)"}, "interface": "NiAl(110) on C(001) (diamond structure)", "metal_structure": "caesium chloride", "model": "A clean film on a clean face, at 0 K. It is strained to a common cell with at least six of its atoms to a layer, and never to a smaller one or a multiple of that, even where the two lattices match, so it usually meets the face at many different sites. The work of adhesion is the work to part them, or twice the metal's surface energy if that is less. The contact angle follows from it by the Young–Dupré equation.", "method": "r²SCAN+rVV10 with PAW at 450 eV, in the DFT code. The learned potential PET-MAD searched for the face's reconstruction and the film's placing, and DFT relaxed the lowest that it found, with the ceramic's lower half held and the film's outer layers rigid. There is no dipole correction. Each material's crystal and surface energy, and an insulator's band edges, were calculated once beforehand, and aren't among this design's timed runs.", "check_against_measurements": {"summary": "This method failed its check. The work of adhesion was compared with published wetting, mostly read at second hand. Nearly all is of liquid drops, whose works were divided by 0.78, the median ratio of the liquids' measured tensions to the calculated surface energies. On 27 pairs, changes were 0.65 J/m² off, where 0.45 was allowed and predicting none gives 0.61, and the values were 0.7 J/m² too high on average, perhaps because the measured faces were oxidised. Changes of metal on one crystal were 0.44 off, against 0.70, and changes of crystal 0.92, against 0.36. The angle was not scored, and the height and the barrier are unchecked. Only six of the listed crystals were compared, and no film of Sb, Bi or a compound.", "properties": {}}, "warnings": ["The film is perfectly ordered, and none of its elements is let gather at a face. Its contact angle is only formal."], "work_of_adhesion_J_per_m2": 3.04, "work_to_part_J_per_m2": 3.04, "work_to_part_before_sides_relax_J_per_m2": 5.14, "work_to_part_by_PET_MAD_J_per_m2": 2.04, "given_back_as_sides_relax_J_per_m2": {"film": 0.34, "ceramic": 1.76}, "contact_angle_degrees": 59, "metal_surface_energy_J_per_m2": 2.0, "ceramic_surface_energy_mean_of_both_faces_J_per_m2": 5.57, "first_layer_above_highest_ceramic_atom_angstrom": 1.79, "first_layer_to_nearest_ceramic_atom": {"Al–C": {"least_angstrom": 1.95, "mean_angstrom": 2.08, "film_atoms": 8, "film_atoms_near_the_least": 8, "near_means_within_angstrom": 0.35}, "Ni–C": {"least_angstrom": 1.98, "mean_angstrom": 2.09, "film_atoms": 8, "film_atoms_near_the_least": 8, "near_means_within_angstrom": 0.35}}, "in_the_top_angstrom_of_a_cell_of_the_bare_face": "4 C", "area_angstrom2": 88.6, "film_principal_strains": [-0.0022, -0.0384], "angle_as_laid_between_film_shortest_in_plane_bond_and_face_shortest_repeat_degrees": 7.6, "k_mesh": [5, 2, 1], "electron_barrier_with_HSE06_edges_eV": 4.44, "ceramic_HSE06_gap_on_its_mesh_eV": 5.34, "barrier_range_over_the_middle_atoms_eV": 0.45, "barrier_definition": "The bulk's HSE06 conduction edge, lined up on the electrostatic potential at the slab's middle atoms, less the slab's r²SCAN+rVV10 Fermi level. The range is the span of those atoms' line-ups. That span is between single sites of a thin, relaxed slab, and isn't the mean's error. In 173 test designs the innermost atoms alone moved the mean by at most about 0.25 eV.", "bulk_HSE06_and_r2SCAN_edges_seconds_on_16_CPUs": 7, "crystals": ["NiAl is indexed in Pm-3m, with a = 2.857 Å, as DFT relaxed it. It started from the Crystallography Open Database's entry 9008802, which PET-MAD relaxed first."], "structure_relaxed_by_PET_MAD": {"cell_angstrom": [[5.032, 2.516, 0.0], [-5.032, 15.096, 0.0], [0.0, 0.0, 26.725]], "elements": ["C", "C", "C", "C", "C", "C", "C", "C", "C", "C", "C", "C", "C", "C", "C", "C", "C", "C", "C", "C", "C", "C", "C", "C", "C", "C", "C", "C", "C", "C", "C", "C", "C", "C", "C", "C", "C", "C", "C", "C", "C", "C", "C", "C", "C", "C", "C", "C", "C", "C", "C", "C", "C", "C", "C", "C", "C", "C", "C", "C", "C", "C", "C", "C", "C", "C", "C", "C", "C", "C", "C", "C", "C", "C", "C", "C", "C", "C", "C", "C", "C", "C", "C", "C", "C", "C", "C", "C", "C", "C", "C", "C", "C", "C", "C", "C", "C", "C", "C", "C", "C", "C", "C", "C", "C", "C", "C", "C", "C", "C", "C", "C", "C", "C", "C", "C", "C", "C", "C", "C", "C", "C", "C", "C", "C", "C", "C", "C", "C", "C", "C", "C", "C", "C", "C", "C", "C", "C", "C", "C", "Al", "Al", "Al", "Al", "Al", "Al", "Al", "Al", "Ni", "Ni", "Ni", "Ni", "Ni", "Ni", "Ni", "Ni", "Al", "Al", "Al", "Al", "Al", "Al", "Al", "Al", "Ni", "Ni", "Ni", "Ni", "Ni", "Ni", "Ni", "Ni", "Al", "Al", "Al", "Al", "Al", "Al", "Al", "Al", "Ni", "Ni", "Ni", "Ni", "Ni", "Ni", "Ni", "Ni", "Al", "Al", "Al", "Al", "Al", "Al", "Al", "Al", "Ni", "Ni", "Ni", "Ni", "Ni", "Ni", "Ni", "Ni"], "positions_angstrom": [[0.687, 1.26, 5.5], [0.687, 3.776, 5.5], [0.687, 6.292, 5.5], [0.687, 8.807, 5.5], [0.687, 11.323, 5.5], [0.687, 13.839, 5.5], [-4.344, 13.839, 5.5], [-0.688, 16.355, 5.5], [4.344, 3.776, 5.5], [-0.688, 3.776, 5.5], [-0.688, 6.292, 5.5], [-0.688, 8.808, 5.5], [-0.688, 11.323, 5.5], [-0.688, 13.839, 5.5], [-3.866, 15.097, 6.179], [1.165, 2.517, 6.179], [1.165, 5.033, 6.179], [1.165, 7.549, 6.179], [1.165, 10.065, 6.179], [1.165, 12.581, 6.179], [-3.866, 12.581, 6.179], [-1.166, 15.097, 6.179], [3.866, 2.518, 6.179], [3.866, 5.034, 6.179], [-1.166, 5.034, 6.179], [-1.166, 7.549, 6.179], [-1.166, 10.065, 6.179], [-1.166, 12.581, 6.179], [5.031, 2.517, 7.237], [-0.0, 2.517, 7.237], [-0.0, 5.033, 7.237], [-0.0, 7.549, 7.237], [-0.0, 10.065, 7.237], [-0.0, 12.581, 7.237], [-0.0, 15.097, 7.237], [-2.516, 15.097, 6.983], [2.516, 2.517, 6.983], [2.516, 5.033, 6.983], [2.516, 7.549, 6.983], [-2.516, 7.549, 6.983], [-2.516, 10.065, 6.983], [-2.516, 12.581, 6.983], [2.516, 1.259, 7.928], [2.516, 3.775, 7.928], [2.516, 6.291, 7.928], [2.516, 8.806, 7.928], [-2.516, 8.806, 7.928], [-2.516, 11.322, 7.928], [-2.516, 13.838, 7.928], [-0.0, 1.259, 8.072], [-0.0, 3.775, 8.072], [-0.0, 6.291, 8.072], [-0.0, 8.807, 8.072], [-0.0, 11.323, 8.072], [-0.0, 13.839, 8.072], [-0.0, 16.355, 8.072], [1.258, 1.258, 8.896], [1.258, 3.774, 8.896], [1.258, 6.29, 8.896], [1.258, 8.806, 8.896], [1.258, 11.322, 8.896], [-3.774, 11.322, 8.896], [-3.774, 13.838, 8.896], [-1.258, 16.354, 8.896], [3.774, 3.774, 8.896], [-1.258, 3.774, 8.896], [-1.258, 6.29, 8.896], [-1.258, 8.806, 8.896], [-1.258, 11.322, 8.896], [-1.258, 13.838, 8.896], [-3.753, 15.094, 9.785], [1.282, 2.515, 9.78], [1.281, 5.034, 9.781], [1.282, 7.551, 9.786], [1.28, 10.063, 9.785], [1.277, 12.58, 9.788], [-3.754, 12.578, 9.786], [-1.283, 15.094, 9.786], [3.75, 2.516, 9.785], [3.751, 5.031, 9.781], [-1.28, 5.034, 9.785], [-1.278, 7.548, 9.787], [-1.281, 10.064, 9.786], [-1.283, 12.58, 9.789], [-0.001, 0.0, 10.621], [0.004, 2.515, 10.611], [0.004, 5.035, 10.617], [0.006, 7.553, 10.626], [-0.0, 10.064, 10.624], [-0.004, 12.579, 10.629], [-0.003, 15.093, 10.621], [-2.522, 15.094, 10.735], [2.512, 2.515, 10.73], [2.513, 5.033, 10.725], [2.516, 7.549, 10.732], [-2.516, 7.546, 10.729], [-2.519, 10.063, 10.732], [-2.522, 12.58, 10.736], [2.51, 1.254, 11.662], [2.514, 3.778, 11.646], [2.521, 6.289, 11.654], [2.522, 8.805, 11.656], [-2.518, 8.802, 11.651], [-2.523, 11.323, 11.659], [-2.525, 13.839, 11.665], [-0.011, 16.349, 11.464], [-0.002, 1.267, 11.467], [0.0, 3.77, 11.451], [0.008, 6.298, 11.472], [0.003, 8.812, 11.485], [-0.005, 11.316, 11.477], [-0.007, 13.84, 11.482], [1.162, 1.258, 12.489], [1.164, 3.772, 12.446], [1.178, 6.288, 12.486], [1.175, 8.81, 12.486], [1.166, 11.318, 12.469], [1.166, 13.841, 12.483], [-3.885, 13.839, 12.468], [-1.177, 16.354, 12.46], [3.86, 3.784, 12.451], [-1.162, 3.774, 12.448], [-1.159, 6.29, 12.462], [-1.175, 8.805, 12.48], [-1.176, 11.316, 12.478], [-1.173, 13.843, 12.489], [-4.283, 15.086, 13.287], [0.79, 2.54, 13.277], [0.798, 5.002, 13.274], [0.823, 7.55, 13.325], [0.899, 10.065, 13.304], [0.826, 12.57, 13.295], [0.807, 15.108, 13.268], [-0.863, 15.104, 13.32], [4.183, 2.521, 13.233], [-0.825, 2.524, 13.292], [-0.818, 5.03, 13.22], [-0.816, 7.54, 13.288], [-0.934, 10.067, 13.295], [-0.836, 12.563, 13.3], [-1.469, 17.776, 15.102], [1.114, 19.022, 15.118], [-0.98, 22.5, 15.155], [-2.792, 25.729, 14.966], [-4.538, 29.552, 15.175], [-3.377, 21.101, 15.046], [-0.232, 27.292, 15.157], [-1.991, 30.602, 15.044], [-1.693, 15.351, 15.216], [1.017, 16.754, 15.137], [-1.177, 20.127, 15.266], [-3.282, 23.371, 15.192], [-4.807, 27.307, 15.163], [1.308, 21.332, 15.03], [-0.592, 24.933, 15.246], [-2.421, 28.021, 15.024], [-0.469, 16.068, 17.157], [2.033, 17.323, 17.206], [0.116, 20.772, 17.171], [-1.844, 24.202, 17.153], [-3.626, 27.702, 17.179], [-2.45, 19.486, 17.165], [-4.33, 22.962, 17.236], [-1.146, 28.94, 17.12], [2.349, 19.647, 17.124], [-0.213, 18.429, 17.141], [-2.128, 21.828, 17.177], [-3.998, 25.341, 17.098], [-5.828, 28.78, 17.168], [0.372, 23.137, 17.095], [-1.486, 26.567, 17.163], [-3.29, 30.084, 17.124], [-1.466, 17.781, 19.205], [1.05, 19.039, 19.205], [-0.837, 22.498, 19.205], [-2.724, 25.958, 19.205], [-4.611, 29.417, 19.205], [-3.353, 21.24, 19.205], [-0.208, 27.216, 19.205], [-2.095, 30.675, 19.205], [-1.781, 15.422, 19.205], [0.735, 16.68, 19.205], [-1.152, 20.14, 19.205], [-3.039, 23.599, 19.205], [-4.926, 27.058, 19.205], [1.364, 21.398, 19.205], [-0.523, 24.857, 19.205], [-2.41, 28.316, 19.205], [-0.523, 16.051, 21.225], [1.993, 17.309, 21.225], [0.106, 20.769, 21.225], [-1.781, 24.228, 21.225], [-3.668, 27.687, 21.225], [-2.41, 19.511, 21.225], [-4.297, 22.97, 21.225], [-1.152, 28.945, 21.225], [2.308, 19.668, 21.225], [-0.208, 18.41, 21.225], [-2.095, 21.869, 21.225], [-3.982, 25.329, 21.225], [-5.869, 28.788, 21.225], [0.421, 23.127, 21.225], [-1.466, 26.587, 21.225], [-3.353, 30.046, 21.225]]}, "structure_relaxed_by_DFT": {"cell_angstrom": [[5.032, 2.516, 0.0], [-5.032, 15.096, 0.0], [0.0, 0.0, 26.725]], "elements": ["C", "C", "C", "C", "C", "C", "C", "C", "C", "C", "C", "C", "C", "C", "C", "C", "C", "C", "C", "C", "C", "C", "C", "C", "C", "C", "C", "C", "C", "C", "C", "C", "C", "C", "C", "C", "C", "C", "C", "C", "C", "C", "C", "C", "C", "C", "C", "C", "C", "C", "C", "C", "C", "C", "C", "C", "C", "C", "C", "C", "C", "C", "C", "C", "C", "C", "C", "C", "C", "C", "C", "C", "C", "C", "C", "C", "C", "C", "C", "C", "C", "C", "C", "C", "C", "C", "C", "C", "C", "C", "C", "C", "C", "C", "C", "C", "C", "C", "C", "C", "C", "C", "C", "C", "C", "C", "C", "C", "C", "C", "C", "C", "C", "C", "C", "C", "C", "C", "C", "C", "C", "C", "C", "C", "C", "C", "C", "C", "C", "C", "C", "C", "C", "C", "C", "C", "C", "C", "C", "C", "Al", "Al", "Al", "Al", "Al", "Al", "Al", "Al", "Ni", "Ni", "Ni", "Ni", "Ni", "Ni", "Ni", "Ni", "Al", "Al", "Al", "Al", "Al", "Al", "Al", "Al", "Ni", "Ni", "Ni", "Ni", "Ni", "Ni", "Ni", "Ni", "Al", "Al", "Al", "Al", "Al", "Al", "Al", "Al", "Ni", "Ni", "Ni", "Ni", "Ni", "Ni", "Ni", "Ni", "Al", "Al", "Al", "Al", "Al", "Al", "Al", "Al", "Ni", "Ni", "Ni", "Ni", "Ni", "Ni", "Ni", "Ni"], "positions_angstrom": [[0.687, 1.26, 5.5], [0.687, 3.776, 5.5], [0.687, 6.292, 5.5], [0.687, 8.807, 5.5], [0.687, 11.323, 5.5], [0.687, 13.839, 5.5], [-4.344, 13.839, 5.5], [-0.688, 16.355, 5.5], [4.344, 3.776, 5.5], [-0.688, 3.776, 5.5], [-0.688, 6.292, 5.5], [-0.688, 8.808, 5.5], [-0.688, 11.323, 5.5], [-0.688, 13.839, 5.5], [-3.866, 15.097, 6.179], [1.165, 2.517, 6.179], [1.165, 5.033, 6.179], [1.165, 7.549, 6.179], [1.165, 10.065, 6.179], [1.165, 12.581, 6.179], [-3.866, 12.581, 6.179], [-1.166, 15.097, 6.179], [3.866, 2.518, 6.179], [3.866, 5.034, 6.179], [-1.166, 5.034, 6.179], [-1.166, 7.549, 6.179], [-1.166, 10.065, 6.179], [-1.166, 12.581, 6.179], [5.031, 2.517, 7.237], [-0.0, 2.517, 7.237], [-0.0, 5.033, 7.237], [-0.0, 7.549, 7.237], [-0.0, 10.065, 7.237], [-0.0, 12.581, 7.237], [-0.0, 15.097, 7.237], [-2.516, 15.097, 6.983], [2.516, 2.517, 6.983], [2.516, 5.033, 6.983], [2.516, 7.549, 6.983], [-2.516, 7.549, 6.983], [-2.516, 10.065, 6.983], [-2.516, 12.581, 6.983], [2.516, 1.259, 7.928], [2.516, 3.775, 7.928], [2.516, 6.291, 7.928], [2.516, 8.806, 7.928], [-2.516, 8.806, 7.928], [-2.516, 11.322, 7.928], [-2.516, 13.838, 7.928], [-0.0, 1.259, 8.072], [-0.0, 3.775, 8.072], [-0.0, 6.291, 8.072], [-0.0, 8.807, 8.072], [-0.0, 11.323, 8.072], [-0.0, 13.839, 8.072], [-0.0, 16.355, 8.072], [1.258, 1.258, 8.896], [1.258, 3.774, 8.896], [1.258, 6.29, 8.896], [1.258, 8.806, 8.896], [1.258, 11.322, 8.896], [-3.774, 11.322, 8.896], [-3.774, 13.838, 8.896], [-1.258, 16.354, 8.896], [3.774, 3.774, 8.896], [-1.258, 3.774, 8.896], [-1.258, 6.29, 8.896], [-1.258, 8.806, 8.896], [-1.258, 11.322, 8.896], [-1.258, 13.838, 8.896], [-3.752, 15.095, 9.785], [1.283, 2.515, 9.78], [1.282, 5.034, 9.782], [1.282, 7.55, 9.785], [1.28, 10.064, 9.784], [1.278, 12.58, 9.786], [-3.753, 12.579, 9.784], [-1.282, 15.094, 9.786], [3.751, 2.516, 9.785], [3.752, 5.032, 9.783], [-1.279, 5.034, 9.784], [-1.279, 7.548, 9.786], [-1.281, 10.064, 9.785], [-1.282, 12.58, 9.788], [0.0, 0.0, 10.62], [0.006, 2.516, 10.613], [0.004, 5.035, 10.618], [0.005, 7.554, 10.627], [-0.0, 10.064, 10.625], [-0.003, 12.579, 10.63], [-0.001, 15.093, 10.621], [-2.519, 15.095, 10.735], [2.515, 2.516, 10.731], [2.513, 5.034, 10.729], [2.516, 7.549, 10.731], [-2.518, 7.546, 10.728], [-2.518, 10.065, 10.729], [-2.52, 12.581, 10.734], [2.515, 1.257, 11.665], [2.516, 3.776, 11.652], [2.519, 6.292, 11.659], [2.519, 8.803, 11.656], [-2.519, 8.805, 11.644], [-2.521, 11.324, 11.656], [-2.521, 13.839, 11.664], [-0.008, 16.348, 11.464], [0.0, 1.265, 11.47], [0.003, 3.77, 11.456], [0.005, 6.296, 11.474], [0.002, 8.814, 11.484], [-0.007, 11.316, 11.479], [-0.004, 13.839, 11.483], [1.172, 1.259, 12.481], [1.17, 3.773, 12.449], [1.175, 6.294, 12.482], [1.177, 8.812, 12.485], [1.17, 11.322, 12.465], [1.172, 13.839, 12.479], [-3.875, 13.842, 12.458], [-1.175, 16.353, 12.461], [3.859, 3.783, 12.451], [-1.165, 3.774, 12.448], [-1.168, 6.289, 12.459], [-1.182, 8.808, 12.472], [-1.181, 11.316, 12.476], [-1.174, 13.842, 12.484], [-4.25, 15.085, 13.277], [0.795, 2.538, 13.287], [0.814, 5.01, 13.282], [0.813, 7.559, 13.324], [0.935, 10.07, 13.301], [0.843, 12.571, 13.29], [0.818, 15.108, 13.278], [-0.857, 15.102, 13.309], [4.188, 2.523, 13.242], [-0.825, 2.522, 13.274], [-0.827, 5.03, 13.23], [-0.827, 7.541, 13.274], [-0.962, 10.067, 13.297], [-0.85, 12.565, 13.299], [-1.468, 17.74, 15.11], [1.134, 18.976, 15.099], [-0.973, 22.5, 15.166], [-2.732, 25.683, 14.926], [-4.524, 29.519, 15.178], [-3.32, 21.041, 14.995], [-0.193, 27.306, 15.15], [-1.973, 30.534, 15.039], [-1.69, 15.31, 15.209], [1.037, 16.688, 15.072], [-1.121, 20.106, 15.258], [-3.264, 23.324, 15.193], [-4.76, 27.27, 15.158], [1.275, 21.284, 15.044], [-0.523, 24.928, 15.221], [-2.409, 28.006, 14.995], [-0.462, 16.057, 17.135], [2.025, 17.299, 17.188], [0.139, 20.76, 17.176], [-1.809, 24.187, 17.126], [-3.607, 27.681, 17.16], [-2.437, 19.464, 17.148], [-4.301, 22.944, 17.232], [-1.125, 28.922, 17.106], [2.355, 19.623, 17.13], [-0.213, 18.427, 17.144], [-2.103, 21.803, 17.184], [-3.958, 25.323, 17.109], [-5.825, 28.767, 17.176], [0.41, 23.12, 17.067], [-1.458, 26.547, 17.166], [-3.281, 30.063, 17.132], [-1.451, 17.77, 19.195], [1.065, 19.028, 19.195], [-0.822, 22.487, 19.195], [-2.709, 25.947, 19.195], [-4.596, 29.406, 19.195], [-3.338, 21.229, 19.195], [-0.193, 27.204, 19.195], [-2.08, 30.664, 19.195], [-1.766, 15.411, 19.195], [0.75, 16.669, 19.195], [-1.136, 20.128, 19.195], [-3.024, 23.588, 19.195], [-4.91, 27.047, 19.195], [1.379, 21.386, 19.195], [-0.508, 24.846, 19.195], [-2.394, 28.305, 19.195], [-0.508, 16.04, 21.216], [2.008, 17.298, 21.216], [0.121, 20.757, 21.216], [-1.766, 24.217, 21.216], [-3.652, 27.676, 21.216], [-2.394, 19.5, 21.216], [-4.282, 22.959, 21.216], [-1.137, 28.934, 21.216], [2.323, 19.657, 21.216], [-0.193, 18.399, 21.216], [-2.08, 21.858, 21.216], [-3.967, 25.318, 21.216], [-5.854, 28.777, 21.216], [0.436, 23.116, 21.216], [-1.451, 26.576, 21.216], [-3.338, 30.035, 21.216]]}, "run_times": ["search of a film's placings with PET-MAD (204 atoms): 159 s on 16 vCPUs (AMD EPYC).", "r²SCAN+rVV10 relaxation of a slab, 5 runs (64 to 204 atoms): 103 to 1,029 s each on 16 vCPUs (AMD EPYC, Intel Xeon).", "r²SCAN+rVV10 levels of a slab (204 atoms): 111 s on 16 vCPUs (AMD EPYC)."]}